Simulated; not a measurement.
{"formula": "ZnV2O6", "space_group": "C2/m", "property": "pair of antisites", "of": {"defect": "V and Zn on each other's sites", "charge": 0}, "method": {"name": "r²SCAN supercell, relaxed in a fixed cell", "program": "dft", "known_error": "It wasn't checked against measurement; in our tests larger cells changed it by up to 0.52 eV, and may change it by more where the two atoms aren't neighbours or leave their sites."}, "notes": ["Two nearby atoms of unlike elements, from among V and Zn, were exchanged in a supercell of 81 atoms that repeats every 10.0 Å, and all atoms were relaxed in the fixed cell.", "Only the neutral defect was calculated, though in a crystal with a gap a charged one may cost less.", "The remaining notes are on the crystal's structure and ground state.", "A measured crystal that otherwise matches it is reported with a distortion to a lower symmetry, which the calculated one lacks.", "In our tests on thirteen oxides of pentavalent V, the gap in r²SCAN was from 13% narrower than the measured one to 30% wider, and more often wider."], "values": {"energy_to_exchange_two_nearby_atoms_eV": 2.34}, "structure": {"cell": {"a": 9.265, "b": 3.477, "c": 6.633, "beta": 110.34}, "sites": [["Zn", "2a", 0, 0, 0], ["V", "4i", 0.1958, 0, 0.6607], ["O", "4i", 0.0379, 0, 0.7276], ["O", "4i", 0.3059, 0, 0.4325], ["O", "4i", 0.3458, 0, 0.8888]], "relaxed_in": "r²SCAN", "starting_structure": "a measured one from the Crystallography Open Database"}, "ground_state": {"method": "r²SCAN", "program": "dft", "energy_above_hull_meV_per_atom": 5, "magnetic_order": "none"}, "notes_on_the_results": {"notes": ["The cheapest pair is V–Zn (3.41 Å), whose exchange takes 2.34 eV.", "The mean distance to the atoms that were nearest to each site goes from 1.75 to 1.97 Å with Zn on V's site (4 O) and from 1.96 to 1.89 Å with V on Zn's site (2 O). The distances that shorten by 0.4 Å or more, to under 3.6 Å, are 1 O–V from 2.21 to 1.60 Å, 1 O–V from 2.73 to 1.89 Å, 1 V–Zn from 3.51 to 2.94 Å, 1 Zn–Zn from 3.48 to 3.00 Å, 1 V–Zn from 4.12 to 3.57 Å, 1 O–V from 3.85 to 3.38 Å and 4 more, which may include new bonds.", "The crystal's gap in r²SCAN is 2.62 eV, and the swap leaves 2.0 empty states in it, about 1.7 eV above the valence band. Further empty levels lie down to about 0.3 eV under the conduction band, and its filled levels lie up to about 0.3 eV above the valence band.", "A learned potential (PET-OMat) gave DFT its first guesses, and found no other low minimum by pushing the atoms around this pair, leaving aside any in which it goes back. Also relaxed: V–Zn (3.35 Å), 0.72 eV higher.", "The remaining notes are on the crystal's structure and ground state.", "The crystal's relaxation began in space group C2 with 9 atoms in the primitive cell, and ended within 0.03 Å of the higher symmetry of space group C2/m."]}, "run_times": {"this_property": ["The learned potential PET-OMat, relaxations of a supercell with an antisite pair (81 atoms, 2 defect positions): 2.2 min on 16 vCPUs (Intel Xeon).", "r²SCAN relaxation in a fixed cell, 3 runs (81 atoms, 8 k-points): from 39 s (7 steps) to 81 s (11 steps) on 16 vCPUs (AMD EPYC), summing to 3.0 min.", "r²SCAN single point, 5 runs (81 atoms): from 45 s to 70 s (both of those: 8 k-points, spin-polarised) on 16 vCPUs (AMD EPYC), summing to 4.6 min.", "r²SCAN single point, 2 runs (9 atoms): 9 s (72 k-points) and 17 s (243 k-points) on 4 vCPUs (AMD EPYC).", "Together these used 2.7 vCPU-hours.", "Its runs, timed or not, include those on the perfect crystal."]}}